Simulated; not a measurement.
{"formula": "Ba2YGeTe5", "space_group": "Cmc2_1", "property": "relaxed structure and formation energy", "method": {"name": "r²SCAN+rVV10", "program": "dft"}, "notes": ["A learned potential took the relaxation's first steps, and DFT finished it. No distortion of lower symmetry was looked for, except any that an order of spins or orbitals brings, so the crystal may be unstable against one.", "The values with spin–orbit coupling rest on a further run, with no atom moved. All the others leave it out.", "The hull is built from a list of measured and predicted phases of these elements, in the same method. Most of those were relaxed by a learned potential and then loosely by DFT, which in a few left the potential's cell as it was.", "In our tests the cohesive energies of 22 transition metals missed by 0.4 eV per atom on average, and a compound carries its elements' errors in proportion.", "The states at the Fermi level are averaged over about 0.1 eV.", "A label such as Ba1 counts that element's sites, in the structure's order.", "The formation energy is relative to bcc Ba, hcp Y (ferromagnetic in r²SCAN+rVV10, unlike the real metal; the moments lower that metal by about 40 meV per Y atom), diamond Ge and trigonal Te.", "Our list of phases has no other structure of this formula, so none was compared."], "structure": {"cell": {"a": 4.753, "b": 19.79, "c": 13.672}, "sites": [["Ba", "4a", 0, 0.1208, 0], ["Ba", "4a", 0, 0.1231, 0.3625], ["Y", "4a", 0, 0.2045, 0.6635], ["Ge", "4a", 0, 0.4419, 0.2522], ["Te", "4a", 0, 0.0429, 0.6612], ["Te", "4a", 0, 0.2991, 0.02], ["Te", "4a", 0, 0.3127, 0.3181], ["Te", "4a", 0, 0.3545, 0.6805], ["Te", "4a", 0, 0.5009, 0.4236]], "relaxed_in": "r²SCAN+rVV10", "before_relaxation": {"source": "a calculated one from the Alexandria database", "space_group": "Cmc2_1", "cell": {"a": 4.739, "b": 20.395, "c": 13.814}, "sites": [["Ba", "4a", 0, 0.1203, 0], ["Ba", "4a", 0, 0.1229, 0.3665], ["Y", "4a", 0, 0.2069, 0.6621], ["Ge", "4a", 0, 0.4392, 0.2449], ["Te", "4a", 0, 0.0486, 0.646], ["Te", "4a", 0, 0.2947, 0.0178], ["Te", "4a", 0, 0.3137, 0.3157], ["Te", "4a", 0, 0.3534, 0.6819], ["Te", "4a", 0, 0.4989, 0.4168]]}}, "values": {"formation_energy_eV_per_atom": -1.44, "energy_above_hull_meV_per_atom": 28, "cohesive_energy_eV_per_atom": 4.26, "band_gap_eV": 0.0, "states_at_fermi_level_per_eV_per_atom": 0.07, "unenhanced_sommerfeld_coefficient_mJ_per_K2_per_mol_of_atoms": 0.15, "density_g_per_cm3": 5.55, "volume_Å3_per_atom": 35.72, "magnetic_order": "none", "formation_energy_with_spin_orbit_eV_per_atom": -1.433, "band_gap_with_spin_orbit_eV": 0.0, "states_at_fermi_level_with_spin_orbit_per_eV_per_atom": 0.07, "dimensions_of_bonding": 3, "is_polar": true, "nearest_neighbours_Å": {"Ge–Te": 2.62, "Y–Te": 2.98, "Ba–Te": 3.46}, "neighbours": {"Ba1": "8 Te at 3.46 to 3.92 Å", "Ba2": "9 Te (7 at 3.47 to 3.80 and 2 at 4.28 to 4.38 Å)", "Y": "6 Te (1 at 2.98, 2 at 3.08 and 3 at 3.20 Å) [YTe₆ octahedron, angles 81 to 101°]", "Ge": "4 Te (1 at 2.62, 2 at 2.70 and 1 at 2.71 Å) [GeTe₄, with angles of 97, 105, 111 and 123°]", "Te1": "2 Ge at 2.70 Å (123° apart), 1 Y at 3.20 Å and 3 Ba (1 at 3.92, 1 at 4.28 and 1 at 4.38 Å)", "Te2": "2 Y at 3.08 Å (101° apart) and 3 Ba (1 at 3.54 and 2 at 3.56 Å)", "Te3": "1 Ge at 2.71 Å, 2 Y at 3.20 Å and 3 Ba (2 at 3.68 and 1 at 3.80 Å)", "Te4": "1 Y at 2.98 Å and 4 Ba (2 at 3.46 and 2 at 3.47 Å)", "Te5": "1 Ge at 2.62 Å and 4 Ba (2 at 3.49 and 2 at 3.54 Å)"}, "shortest_distances_of_other_pairs_Å": {"Y–Ge": 3.94}, "lowest_mixture_of_other_formulas": [{"formula": "Ba2Ge2Te5", "space_group": "Pna2_1", "share_of_atoms": 0.5, "formation_energy_eV_per_atom": -1.027, "structure_is_from": "the Materials Project"}, {"formula": "BaY2Te4", "space_group": "Pnma", "share_of_atoms": 0.389, "formation_energy_eV_per_atom": -1.85, "structure_is_from": "the Materials Project"}, {"formula": "BaTe", "space_group": "Fm-3m", "share_of_atoms": 0.111, "formation_energy_eV_per_atom": -2.114, "structure_is_from": "the Materials Project"}], "energy_above_that_mixture_meV_per_atom": 28}, "notes_on_the_results": {"notes": ["Through its 8 Te, Ba1 shares faces with 4 Ba, edges with 2 Ba, 3 Y and 2 Ge, and corners with 4 Ba, 3 Y and 2 Ge. Through its 9 Te, Ba2 shares faces with 4 Ba and 1 Y, edges with 2 Ba, 2 Y and 2 Ge, and corners with 6 Ba, 3 Y and 3 Ge. Through its 6 Te, Y shares a face with 1 Ba, edges with 5 Ba, 2 Y and 2 Ge, and corners with 6 Ba. Through its 4 Te, Ge shares edges with 4 Ba and 2 Y, and corners with 5 Ba and 2 Ge (Ge–Te–Ge 123°).", "No lower state came from starting with parallel spins.", "Its electrons could fill whole bands, but these overlap the next by at least 1.77 eV."], "on_the_method": {"known_error": "On compounds with a large volume per atom in our tests, it missed measured formation enthalpies by 0.06 eV per atom and volumes by 1.7% on average. Its competing phases and elements may have used any of our builds. Put on one zero, their energies agreed within 0.13 meV per atom in nine of ten, but about one magnetic run in fifty ended in another state."}}, "run_times": {"relaxation_and_ground_state": ["The learned potential PET-MAD, first guess at the structure, which DFT may not use (18 atoms): 16 s on 4 vCPUs (Intel Xeon).", "r²SCAN+rVV10 single point (18 atoms, 20 k-points, spin-polarised): 91 s on 4 vCPUs (Intel Xeon).", "r²SCAN+rVV10 single point, 3 runs (18 atoms, 81 k-points, light settings): from 13 s to 42 s (spin-polarised) on 16 vCPUs, summing to 72 s.", "r²SCAN+rVV10 relaxation, 2 runs (18 atoms): 20 s (144 k-points, 2 steps) and 36 s (81 k-points, 8 steps) on 16 vCPUs (AMD EPYC).", "r²SCAN+rVV10 single point with band energies (18 atoms, 80 k-points, bands at 99 k-points): 50 s on 16 vCPUs (AMD EPYC).", "r²SCAN+rVV10 single point with density of states (18 atoms, 48 k-points, 384-point k-mesh for the density of states): 58 s on 16 vCPUs (Intel Xeon).", "r²SCAN+rVV10+SOC single point with density of states (18 atoms, 48 k-points, 384-point k-mesh for the density of states): 89 s on 16 vCPUs (AMD EPYC).", "Together these used 94 vCPU-minutes."]}}